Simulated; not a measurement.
{"formula": "Rb2NiF6", "space_group": "Fm-3m", "property": "barrier to an ion's migration", "of": {"ion": "F", "charge": -1, "mechanism": "vacancy", "path": "the easiest"}, "method": {"name": "r²SCAN+U (U = 2.4 eV on Ni) in a supercell, on paths from nudged elastic bands in the learned potential PET-MAD", "program": "The DFT code, with UPET 0.3.1 and ASE 3.30 for the paths", "known_error": "For halide vacancies in seven simple salts in our tests, plain r²SCAN missed measured barriers by about 0.15 eV on average, and made the fluorides' too low; the highest of those barriers is about 1.0 eV."}, "notes": ["The barrier is the least energy, above the lowest form of one isolated vacancy, at which the hops that were found join into an endless path. The energy to make the vacancy, its binding to other defects, and zero-point motion are left out.", "The supercell has 72 atoms and repeats every 11.9 Å, with the crystal's lattice held. The vacancy is made by removing F⁻, against a uniform background charge, so no polaron goes with it.", "The potential's own figures come from structures that the learned potential PET-MAD relaxed and DFT didn't. The potential was trained on r²SCAN, and has no notion of charge.", "The search follows a limited number of forms and hops, and can miss a lower path.", "Fixed settings of the search for hops, unless a run says otherwise: BFGS relaxes the defect's forms to 0.015 eV/Å or for 150 steps, whichever comes first. Each hop is first relaxed halfway along, in up to 5 of the roomiest ways past the atoms in between. Only hops that may bear on a barrier, and a few more, get a band, by one of those ways. Another way gets one only if its middle lies below that band's top, so a lower way can be missed. A band starts with 5 to 9 images between its ends, and has springs of 1 eV/Å² and the improved tangent. FIRE moves it to 0.3 eV/Å or for 25 steps, and then, with its top image climbing and looser limits for the others, to 0.04 eV/Å or for 80 steps. A band that passes a resting place is split there. A top image that hasn't settled is then moved on its own, by BFGS. A hop is given up if its ends relax to other places, if over 0.12 eV/Å is left on its top image, or if an atom jumps over 2.2 Å between images. In a larger cell BFGS relaxes each form and saddle to 0.01 eV/Å or for 110 steps, with a saddle kept from moving along its unstable mode, or along its band if none is found. It counts as lost there if its fastest atom's distance to one of its 4 nearest neighbours changes by over 0.3 Å. Any band still running 120 minutes into the search is stopped, and so is any relaxation at 180 minutes.", "Fixed settings of the denser bands in PET-MAD: up to 12 hops that still have no saddle, and may decide the easiest path or the barrier that was asked for, get such bands from two starts, and keep the lower. Those have 7 to 35 images between their ends, whatever number the run has set, and springs of 5 eV/Å². FIRE moves them whole for up to 250 steps, and only then do their top images climb, by BFGS. They are given up 220 minutes into the search, and in this potential the search's other two limits on time are 180 minutes longer than usual.", "Fixed settings of DFT's correction of a hop: it takes up to 10 quasi-Newton steps, which start from the potential's force constants and move no atom over 0.2 Å. They end once the next is predicted to change the energy by under 0.02 eV, or 0.06 after the last that is allowed, and that change is added. A saddle whose first forces reach 0.15 eV/Å (rms) is also tested by a step off it, if any step is left.", "The remaining notes are on the crystal's structure and ground state.", "In a compound of low-spin Fe, Co or Ni without moments, the gap in r²SCAN+U can be too wide as well as too narrow."], "caution": "Some of these results are doubtful; see the notes after them.", "structure": {"cell": {"a": 8.408}, "sites": [["Rb", "8c", 0.25, 0.25, 0.25], ["Ni", "4a", 0, 0, 0], ["F", "24e", 0.2117, 0, 0]], "relaxed_in": "r²SCAN+U (U = 2.4 eV on Ni)", "starting_structure": "a measured one from the Crystallography Open Database"}, "values": {"barrier_eV": 1.6, "path_crosses_the_crystal": "in all three directions", "hops_calculated_in_DFT": [{"between": "two F sites", "length_Å": 4.25, "saddle_above_the_lowest_form_eV": 1.6}, {"between": "two F sites", "length_Å": 3.43, "direction": "along ⟨110⟩", "saddle_above_the_lowest_form_eV": 1.89}], "neighbours_of_the_moving_ion": {"at_the_limiting_saddle": "2 Ni at 2.09 to 2.12 Å and 2 Rb at 2.95 Å", "nearest_other_atom_there": "F at 2.63 Å", "nearest_Ni_there_had_they_not_moved": "2.95 to 3.02 Å", "nearest_Ni_when_it_is_on_its_lattice_site": "1 at 1.78 Å"}, "by_the_learned_potential_alone": {"barrier_without_size_correction_eV": 1.92, "energies_along_the_limiting_hop_without_size_correction_eV": [0.0, 0.49, 0.94, 0.44, 0.0, 0.36, 0.52, 1.92, 0.65, 0.38, 0.0, 0.3, 0.61, 0.35, 0.0], "limiting_hop_bows_by_Å": 2.2}}, "ground_state": {"method": "r²SCAN+U", "program": "dft", "energy_above_hull_meV_per_atom": 0, "magnetic_order": "none"}, "notes_on_the_results": {"notes": ["The path that was followed crosses the crystal in the bc plane. With other hops, which only the potential followed here and puts no higher than the limiting one, a path crosses the crystal in all three directions. As the potential relaxes it, the path of the 1.60 eV hop bows 2.2 Å, so there may be other ways between its ends, which weren't followed.", "The barrier isn't corrected for the strain between the defect and its periodic copies, which is often worth 0.1 eV. The potential's correction, from a cell of 288 atoms (16.8 Å), wasn't applied, since not every form and saddle could be followed into that cell. By a sum over point charges, the charge's interaction with its copies makes the barrier too high by about 2.1 eV divided by the static permittivity, which wasn't calculated.", "In the potential, and before any correction for the cell's size, the limiting hop has a resting place on the way, 1.92 eV below the saddle.", "On the potential's vacancy and saddle, r²SCAN+U found forces of 0.30 eV/Å (rms). Relaxing them in r²SCAN+U moved atoms by up to 0.34 Å. That took 2 steps for the vacancy and 4 steps for the saddle.", "Of 5 candidate hops, the potential has a finished band for each. With no correction for the cell's size, it has the limiting hop's top at 1.92 eV. The lowest hops that this calculation left to the potential are one of 2.52 Å along ⟨110⟩, with its top at 0.37 eV; one of 3.56 Å along ⟨100⟩, at 2.80 eV; one of 4.85 Å along ⟨100⟩, at 3.03 eV.", "Joining hops into one network in all three directions takes 1.60 eV, by a calculation that rests partly on structures which only the potential relaxed.", "In the supercell the potential has 1.92 eV for the saddle that limits its own easiest path, and on the same structures, with no atom moved, a second potential, PET-OMat, has 2.28 eV."]}, "run_times": {"this_property": ["The learned potential PET-MAD, relaxations and nudged elastic bands for a vacancy's hops, then single points of the smaller cell in PET-OMat (71 atoms, at least 5 paths, minima and saddles relaxed again with 287 atoms): 40 min on 16 vCPUs (AMD EPYC).", "The learned potential PET-MAD, finite-difference Hessian to precondition DFT's steps, 3 runs (71 atoms): 59 to 78 s each on 4 vCPUs (AMD EPYC), summing to 3.4 min.", "r²SCAN+U single point, 12 runs (71 atoms, 1 k-point, charged cell): 10 to 16 s each on 4 vCPUs (AMD EPYC), summing to 2.5 min.", "Together these used 11 vCPU-hours."]}}